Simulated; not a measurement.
{"formula": "Rb2TlVCl6", "space_group": "P2_1/m", "property": "orbital make-up of the electronic states", "method": {"name": "r²SCAN+U+rVV10 (U = 1 eV on V), with Löwdin's projections of the states", "program": "our DFT code", "known_error": "In our tests on eleven compounds of Cr to Ni, VASP's U, which acts on other orbitals than our DFT code's, gave the d states 1 to 9 points more of the valence edge, in one made the lowest empty state another band's, and moved the d states' centre up by up to 0.4 eV and the anion's p down by up to 0.6 in the five where those were compared, while another choice of orbitals often changes a share by 10 to 60% of itself."}, "notes": ["Our DFT code projects the states on free atoms' orbitals, made orthogonal by Löwdin's method, and our own script averages over energy, so counts and shares are approximate.", "A shell's centre is the mean energy of the middle 80% of its filled states, over all its element's atoms, and its marks are the means around their 10% and 90% points. Its count includes its share of the bonds, so a formally empty shell has one too.", "Energies are from the valence-band top, and states are counted down to −17 eV. A shell may have gaps between its marks, so its centre is a mean and needn't be a level. Weight in a distant band can pull a mark far out, and the centre too.", "The U lowers the filled states of the shell that it acts on and raises the empty ones, so these figures depend on its size.", "The shares of the highest filled and the lowest empty state are means over any states that are degenerate with them. Those within 0.3 eV can differ, since a flatter band nearby can outweigh that state.", "The rest of the states lies in shells that aren't named, such as most elements' outer s, or in no orbital, as between the atoms. Most metals' empty p shells aren't projected on, so their neighbours' counts and shares take in part of that weight.", "These states are calculated without spin–orbit coupling, which would split Rb 4p and Tl 6p.", "The remaining notes are on the crystal's structure and ground state.", "In our tests on five chlorides and bromides, the gap in r²SCAN with a U was up to 1.5 eV too narrow.", "r²SCAN+U+rVV10 can choose the wrong magnetic order, or give one to a crystal that really has none.", "With a U, an order of the d orbitals can distort a crystal far more than it really does."], "caution": "The crystal's structure or ground state is in some doubt; see the notes after the results.", "values": {"filled_shells": {"Rb 4p": {"electrons_per_atom": 6.0, "centre_eV": -9.51, "lower_mark_eV": -9.8, "upper_mark_eV": -9.3}, "Tl 6s": {"electrons_per_atom": 1.9, "centre_eV": -3.41, "lower_mark_eV": -5.2, "upper_mark_eV": -0.7}, "Tl 6p": {"electrons_per_atom": 0.8, "centre_eV": null, "lower_mark_eV": null, "upper_mark_eV": -1.5}, "V 3d": {"electrons_per_atom": 3.4, "centre_eV": -1.76, "lower_mark_eV": -4.6, "upper_mark_eV": 0.0}, "Cl 3p": {"electrons_per_atom": 5.6, "centre_eV": -2.16, "lower_mark_eV": -3.6, "upper_mark_eV": -1.0}}, "shares_within_0.3_eV_of_the_valence_band_top_percent": {"V 3d": 67, "Cl 3p": 31, "Tl 6s": 1, "the rest": 2}, "shares_within_0.3_eV_of_the_conduction_band_bottom_percent": {"V 3d": 86, "Cl 3p": 12, "Tl 6p": 1, "the rest": 2}, "shares_of_the_highest_filled_state_percent": {"V 3d": 66, "Cl 3p": 32, "Tl 6s": 1, "the rest": 1}, "shares_of_the_lowest_empty_state_percent": {"V 3d": 85, "Cl 3p": 10, "Tl 6p": 3, "the rest": 2}}, "structure": {"cell": {"a": 7.9, "b": 7.128, "c": 10.653, "beta": 100.58}, "sites": [["Rb", "2e", 0.1841, 0.25, 0.053], ["Rb", "2e", 0.2333, 0.25, 0.5138], ["Tl", "2e", 0.6801, 0.25, 0.2208], ["V", "2e", 0.7913, 0.25, 0.7223], ["Cl", "2e", 0.7678, 0.25, 0.943], ["Cl", "2e", 0.8161, 0.25, 0.5012], ["Cl", "4f", 0.0155, 0.0164, 0.7641], ["Cl", "4f", 0.4207, 0.5104, 0.3177]], "relaxed_in": "r²SCAN+U+rVV10 (U = 1 eV on V)", "starting_structure": "a calculated one from the Alexandria database"}, "ground_state": {"method": "r²SCAN+U+rVV10", "program": "our DFT code", "energy_above_hull_meV_per_atom": 32, "magnetic_order": "antiferromagnetic", "kind_of_order_is_decided_in_this_method": false}, "notes_on_the_results": {"notes": ["Part of Tl 6p lies far down, among the s bands, which pull its lower mark down to −14.5 eV, and can pull its centre too, which comes out at −5.68 eV, so neither is given as a value.", "The highest energy at which Rb 4p holds most of the states is −9.22 eV, and the next band begins 3.70 eV above that.", "The remaining notes are on the crystal's structure and ground state.", "The crystal's relaxation moved far from the starting structure.", "The crystal's relaxation began in space group Pmmn with 20 atoms in the primitive cell, and didn't keep that symmetry.", "The magnetic order is undecided, since the lowest states are too close to rank with confidence.", "The gap depends on the order: in r²SCAN+U+rVV10 and on the same k-points, another state, with a net moment of 2.0 μB per formula unit, has a gap that is 0.07 eV narrower.", "The electrons with a U may settle in several states, and this is the lowest that a search found in this cell."]}, "run_times": {"this_property": ["Our DFT code, r²SCAN+U+rVV10 single point with density of states (20 atoms, 48 k-points, 336-point k-mesh for the density of states, spin-polarised): 8.4 min on 16 vCPUs (Intel Xeon)."]}}